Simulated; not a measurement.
{"formula": "C10H18N2O8Zn", "space_group": "P2_1/c", "property": "effective masses", "method": {"name": "r²SCAN+rVV10 without spin–orbit coupling or phonons, as the bare bands' conductivity masses, averaged over each edge's carriers at 300 K", "program": "The DFT code and BoltzTraP2 26.3.1"}, "notes": ["A carrier's mass is the harmonic mean over directions.", "The distance to the next band is the least at one k-point, among the states within 0.1 eV of the edge.", "Values are capped at 50 mₑ. A heavier mass is only rough, and the interpolation's noise can make it far too light.", "Coordinates of k are in the reciprocal axes of the conventional cell.", "The remaining notes are on the crystal's structure and ground state.", "The gap in r²SCAN+rVV10 is typically 20 to 30% too narrow, by our tests."], "caution": "Some of these results are doubtful; see the notes after them.", "values": {"electron_mass_mₑ": 29, "electron_masses_by_direction_mₑ": {"along b": 15, "along c": 31, "normal to the bc plane": "over 50"}, "electron_density_of_states_mass_mₑ": 26, "effective_density_of_conduction_states_at_300_K_per_cm3": 3.4e+21, "conduction_bottom_at": "zone-boundary point k = (0.5, 0, 0)", "distance_to_the_next_conduction_band_eV": 0.0, "hole_mass_mₑ": 2.5, "hole_masses_by_direction_mₑ": {"along c": 1.4, "along b": 2.0, "normal to the bc plane": "over 50"}, "hole_density_of_states_mass_mₑ": 4.2, "effective_density_of_valence_states_at_300_K_per_cm3": 2.2e+20, "valence_top_at": "zone-boundary point k = (0.5, 0, 0)", "distance_to_the_next_valence_band_eV": 0.07}, "structure": {"cell": {"a": 8.327, "b": 11.795, "c": 7.905, "beta": 114.98}, "sites": [["N", "4e", 0.4272, 0.2171, 0.0264], ["H", "4e", 0.1146, 0.7065, 0.5533], ["H", "4e", 0.1226, 0.6594, 0.745], ["H", "4e", 0.162, 0.2411, 0.9423], ["H", "4e", 0.3265, 0.1233, 0.4184], ["H", "4e", 0.3104, 0.6843, 0.2906], ["H", "4e", 0.374, 0.6289, 0.5176], ["H", "4e", 0.4514, 0.563, 0.364], ["H", "4e", 0.4686, 0.6216, 0.8747], ["H", "4e", 0.5286, 0.1601, 0.4082], ["Zn", "2a", 0, 0, 0], ["C", "4e", 0.0077, 0.0352, 0.3829], ["C", "4e", 0.0345, 0.5785, 0.9665], ["C", "4e", 0.2677, 0.1774, -0.0042], ["C", "4e", 0.418, 0.6437, 0.4075], ["C", "4e", 0.4541, 0.1646, 0.4932], ["O", "4e", 0.0183, 0.0802, 0.2449], ["O", "4e", 0.0773, 0.6731, 0.9265], ["O", "4e", 0.1451, 0.6391, 0.6349], ["O", "4e", 0.239, 0.0771, 0.0234]], "relaxed_in": "r²SCAN+rVV10", "starting_structure": "a measured one from the Crystallography Open Database"}, "ground_state": {"method": "r²SCAN+rVV10", "program": "dft", "energy_above_hull_meV_per_atom": 180, "magnetic_order": "none"}, "notes_on_the_results": {"notes": ["Electrons, whose edge lies at the zone-boundary point k = (0.5, 0, 0): 14.9 mₑ along b, 31.4 along c and 190 normal to the bc plane, with a harmonic mean of 28.8. Their density-of-states mass, with all bands and valleys, is 26.4 mₑ. At the edge's own wavevector, the next band lies 0.01 eV higher. Among the states within 0.1 eV of the edge, that vertical distance falls to zero.", "Holes, whose edge lies at the zone-boundary point k = (0.5, 0, 0): 1.42 mₑ along c, 2.04 along b and 2600 normal to the bc plane, with a harmonic mean of 2.52. Their density-of-states mass, with all bands and valleys, is 4.19 mₑ. At the edge's own wavevector, the next band lies 0.26 eV lower. Among the states within 0.1 eV of the edge, that vertical distance falls to about 0.07 eV.", "A check of the slopes at some points suggests that the interpolation makes the electrons about 8% too heavy.", "The remaining notes are on the crystal's structure and ground state.", "The crystal's relaxation moved far from the starting structure.", "Its volume ends 5% smaller than in the measured structure from which it began. The calculation leaves out thermal and zero-point expansion."], "on_the_method": {"known_error": "We have no test on bands as narrow as its electrons', whose masses depend strongly on the functional, and whose real carriers often hop as small polarons, while in our tests the holes' masses of nine semiconductors were 13% off HSE06's."}}, "run_times": {"this_property": ["r²SCAN+rVV10 single point with band energies, 7 runs (78 atoms, 20 k-points): from 10 s (bands at 1 k-point) to 2.0 min (bands at 320 k-points) on 16 vCPUs (AMD EPYC), summing to 5.9 min.", "BoltzTraP2, band interpolation and Boltzmann transport (78 atoms, 8 bands, 387 irreducible k-points): 13 s on 4 vCPUs (AMD EPYC).", "Together these used 96 vCPU-minutes."]}}